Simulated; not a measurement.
{"material": "amorphous Mg₀.₆Sr₀.₄O₀.₆₁N₀.₂₆ on GaN", "family": "amorphous insulators on GaN and silicon carbide", "design": {"channel": "GaN", "host": "Mg", "guest": "Sr", "share": 0.4, "nitrogen": 0.3}, "what": "one periodic stack of amorphous Mg₀.₆Sr₀.₄O₀.₆₁N₀.₂₆ and GaN(0001), with two interfaces", "formula": "Ga120Mg41Sr27H18N140O47", "method": "Quenched from the melt with the learned potential PET-MAD, and partly relaxed in r²SCAN with the channel's inner planes held. The barriers use this stack's line-up, HSE06 edges for the channel, and dielectric-dependent PBE0 edges for the vibrating glass. The channel is two mirrored halves, whose backs are capped with hydrogen and face each other across a gap.", "check_against_measurements": {"summary": "Barriers for holes were compared with 18 photoemission values from three groups, mostly of simple oxides on GaN. A change of insulator within one group's values was 0.63 eV off, against 1.03 eV for predicting no change, but among the metal oxides alone it was hardly better than predicting no change. Barriers for electrons failed the same check (1.6 eV off, no better than no change), and oxynitrides, the interface's own dipole and the other properties are unchecked.", "properties": {"barrier for holes": {"bar": "missed, with an error in a change of 0.63 eV, where 0.5 was allowed and predicting no change gives 1.03", "least_change_taken_as_resolved": "0.65 eV"}}, "failed": {"barrier for electrons": "an error in a change of 1.63 eV, against a bar of 0.50 and 1.60 for predicting no change"}}, "known_limit": "Against 12 measured cases on GaN and SiC, ten of this method's conduction edges were within about 0.8 eV, as often high as low. MgO's was about 3 eV too low, and that of an oxide of Al and Ti 1.5 eV too high. So a change in the barrier for electrons between insulators was no better than predicting none.", "caveats": ["By our own rule, a cell is partly crystallised if its cations' strongest Bragg peak is over half a perfect crystal's. Glassy ones have 0.15 to 0.4 of it, and some lie between.", "The hybrid's gaps of these glasses can miss those of real films by about 2 eV either way. Silica's is 9.9 eV against a measured 8.9 (Afanas'ev and Stesmans, 2000), and MgO's barriers on GaN are 2.3 eV for holes and 0.1 for electrons, against a measured 1.2 and 2.8 (Supardan and colleagues, 2019)."], "why_null": "On GaN, this method put the conduction edge about 3 eV too low for MgO, and 1.5 eV too high for an oxide of Al and Ti, so it gives no barrier for electrons for insulators like those.", "against_photoemission": "This very pair wasn't compared. In the check's MgO on GaN, the insulator's conduction edge over the channel's valence edge is 2.91 eV below one group's measured value, and the barrier for holes is 1.12 eV above one group's measured value. Nitrogen moves the valence edge, and this design may miss by another amount.", "quench_ps": 13.8, "partly_crystallised": false, "strongest_bragg_peak_of_the_cations": 0.121, "barriers_ev": {"electrons": null, "holes": -1.393}, "r2scan_gap_at_one_k_point_ev": 0.387, "largest_force_left_ev_angstrom": 0.521, "structure_from_learned_potential": {"lattice_angstrom": [[9.567, 5.524, 0.0], [-9.567, 5.524, 0.0], [0.0, 0.0, 52.214]], "sites_fractional": [["Ga", 0.0037, 0.5105, 0.5366], ["Ga", 0.1764, 0.8569, 0.54], ["Ga", 0.9793, 0.9869, 0.5391], ["Ga", 0.1668, 0.3247, 0.5409], ["Ga", 0.3341, 0.6593, 0.5407], ["Ga", 0.3085, 0.1373, 0.5381], ["Ga", 0.4996, 0.4932, 0.5404], ["Ga", 0.6922, 0.8464, 0.5408], ["Ga", 0.5093, 0.0012, 0.5397], ["Ga", 0.6623, 0.3309, 0.5299], ["Ga", 0.8334, 0.6684, 0.5315], ["Ga", 0.8414, 0.1725, 0.5278], ["N", 0.1747, 0.6793, 0.5272], ["N", 0.3478, 0.9987, 0.5236], ["N", 0.154, 0.1568, 0.5253], ["N", 0.334, 0.4936, 0.5266], ["N", 0.5093, 0.83, 0.5291], ["N", 0.4889, 0.3209, 0.5269], ["N", 0.6638, 0.664, 0.5265], ["N", 0.8325, 0.0045, 0.5211], ["N", 0.6709, 0.1689, 0.5239], ["N", 0.8302, 0.4992, 0.5242], ["N", 0.0003, 0.8321, 0.5249], ["N", 0.0079, 0.3428, 0.5252], ["Ga", 0.1707, 0.6713, 0.4889], ["Ga", 0.3351, 0.9997, 0.4873], ["Ga", 0.1644, 0.1659, 0.4882], ["Ga", 0.3329, 0.4993, 0.4889], ["Ga", 0.5012, 0.8324, 0.4897], ["Ga", 0.4948, 0.3316, 0.4876], ["Ga", 0.6638, 0.6665, 0.4878], ["Ga", 0.8333, 0.9977, 0.4852], ["Ga", 0.6643, 0.164, 0.4857], ["Ga", 0.835, 0.5008, 0.4858], ["Ga", 0.0029, 0.8356, 0.4871], ["Ga", 0.005, 0.3373, 0.4869], ["N", 0.0, 0.5, 0.4754], ["N", 0.1667, 0.8333, 0.4754], ["N", 0.0, 0.0, 0.4754], ["N", 0.1667, 0.3333, 0.4754], ["N", 0.3333, 0.6667, 0.4754], ["N", 0.3333, 0.1667, 0.4754], ["N", 0.5, 0.5, 0.4754], ["N", 0.6667, 0.8333, 0.4754], ["N", 0.5, 0.0, 0.4754], ["N", 0.6667, 0.3333, 0.4754], ["N", 0.8333, 0.6667, 0.4754], ["N", 0.8333, 0.1667, 0.4754], ["Ga", 0.0, 0.5, 0.4379], ["Ga", 0.1667, 0.8333, 0.4379], ["Ga", 0.0, 0.0, 0.4379], ["Ga", 0.1667, 0.3333, 0.4379], ["Ga", 0.3333, 0.6667, 0.4379], ["Ga", 0.3333, 0.1667, 0.4379], ["Ga", 0.5, 0.5, 0.4379], ["Ga", 0.6667, 0.8333, 0.4379], ["Ga", 0.5, 0.0, 0.4379], ["Ga", 0.6667, 0.3333, 0.4379], ["Ga", 0.8333, 0.6667, 0.4379], ["Ga", 0.8333, 0.1667, 0.4379], ["N", 0.1667, 0.6667, 0.4256], ["N", 0.3333, 1.0, 0.4256], ["N", 0.1667, 0.1667, 0.4256], ["N", 0.3333, 0.5, 0.4256], ["N", 0.5, 0.8333, 0.4256], ["N", 0.5, 0.3333, 0.4256], ["N", 0.6667, 0.6667, 0.4256], ["N", 0.8333, 1.0, 0.4256], ["N", 0.6667, 0.1667, 0.4256], ["N", 0.8333, 0.5, 0.4256], ["N", 0.0, 0.8333, 0.4256], ["N", 1.0, 0.3333, 0.4256], ["Ga", 0.1667, 0.6667, 0.3881], ["Ga", 0.3333, 1.0, 0.3881], ["Ga", 0.1667, 0.1667, 0.3881], ["Ga", 0.3333, 0.5, 0.3881], ["Ga", 0.5, 0.8333, 0.3881], ["Ga", 0.5, 0.3333, 0.3881], ["Ga", 0.6667, 0.6667, 0.3881], ["Ga", 0.8333, 1.0, 0.3881], ["Ga", 0.6667, 0.1667, 0.3881], ["Ga", 0.8333, 0.5, 0.3881], ["Ga", 0.0, 0.8333, 0.3881], ["Ga", 1.0, 0.3333, 0.3881], ["N", 0.0, 0.5, 0.3759], ["N", 0.1667, 0.8333, 0.3759], ["N", 0.0, 0.0, 0.3759], ["N", 0.1667, 0.3333, 0.3759], ["N", 0.3333, 0.6667, 0.3759], ["N", 0.3333, 0.1667, 0.3759], ["N", 0.5, 0.5, 0.3759], ["N", 0.6667, 0.8333, 0.3759], ["N", 0.5, 0.0, 0.3759], ["N", 0.6667, 0.3333, 0.3759], ["N", 0.8333, 0.6667, 0.3759], ["N", 0.8333, 0.1667, 0.3759], ["Ga", 0.0, 0.5, 0.3384], ["Ga", 0.1667, 0.8333, 0.3384], ["Ga", 0.0, 0.0, 0.3384], ["Ga", 0.1667, 0.3333, 0.3384], ["Ga", 0.3333, 0.6667, 0.3384], ["Ga", 0.3333, 0.1667, 0.3384], ["Ga", 0.5, 0.5, 0.3384], ["Ga", 0.6667, 0.8333, 0.3384], ["Ga", 0.5, 0.0, 0.3384], ["Ga", 0.6667, 0.3333, 0.3384], ["Ga", 0.8333, 0.6667, 0.3384], ["Ga", 0.8333, 0.1667, 0.3384], ["N", 0.1667, 0.6667, 0.3261], ["N", 0.3333, 1.0, 0.3261], ["N", 0.1667, 0.1667, 0.3261], ["N", 0.3333, 0.5, 0.3261], ["N", 0.5, 0.8333, 0.3261], ["N", 0.5, 0.3333, 0.3261], ["N", 0.6667, 0.6667, 0.3261], ["N", 0.8333, 1.0, 0.3261], ["N", 0.6667, 0.1667, 0.3261], ["N", 0.8333, 0.5, 0.3261], ["N", 0.0, 0.8333, 0.3261], ["N", 1.0, 0.3333, 0.3261], ["H", 0.3333, 1.0, 0.3066], ["H", 0.1667, 0.1667, 0.3066], ["H", 0.3333, 0.5, 0.3066], ["H", 0.5, 0.8333, 0.3066], ["H", 0.6667, 0.6667, 0.3066], ["H", 0.6667, 0.1667, 0.3066], ["H", 0.8333, 0.5, 0.3066], ["H", 0.0, 0.8333, 0.3066], ["H", 1.0, 0.3333, 0.3066], ["Ga", 0.006, 0.5007, 0.9945], ["Ga", 0.1598, 0.8286, 0.9983], ["Ga", 0.9938, 0.0146, 0.9999], ["Ga", 0.1474, 0.3162, 0.0027], ["Ga", 0.3359, 0.6732, 0.9942], ["Ga", 0.3341, 0.1635, 0.0085], ["Ga", 0.4869, 0.4889, 0.9985], ["Ga", 0.6641, 0.8311, 0.997], ["Ga", 0.4994, 0.0064, 0.9983], ["Ga", 0.6713, 0.3396, 1.0], ["Ga", 0.8289, 0.6689, 0.0066], ["Ga", 0.8493, 0.1627, 0.001], ["N", 0.1666, 0.6665, 0.0102], ["N", 0.3266, 0.9934, 0.0131], ["N", 0.1679, 0.1637, 0.0142], ["N", 0.3218, 0.4936, 0.0101], ["N", 0.4986, 0.8354, 0.0108], ["N", 0.501, 0.332, 0.0128], ["N", 0.655, 0.6578, 0.0116], ["N", 0.8228, 0.989, 0.0146], ["N", 0.6767, 0.1724, 0.0105], ["N", 0.8401, 0.5058, 0.0116], ["N", 0.9972, 0.8412, 0.0106], ["N", 0.9971, 0.34, 0.0136], ["Ga", 0.1672, 0.6653, 0.048], ["Ga", 0.333, 0.9962, 0.0507], ["Ga", 0.1652, 0.1664, 0.0517], ["Ga", 0.3317, 0.5011, 0.0485], ["Ga", 0.4995, 0.8328, 0.0482], ["Ga", 0.5027, 0.3361, 0.0508], ["Ga", 0.6633, 0.6668, 0.0499], ["Ga", 0.8308, 0.9979, 0.0506], ["Ga", 0.6682, 0.1665, 0.0489], ["Ga", 0.8358, 0.4992, 0.0498], ["Ga", 0.0022, 0.8364, 0.0499], ["Ga", 0.9989, 0.3352, 0.0503], ["N", 0.0, 0.5, 0.062], ["N", 0.1667, 0.8333, 0.062], ["N", 0.0, 0.0, 0.062], ["N", 0.1667, 0.3333, 0.062], ["N", 0.3333, 0.6667, 0.062], ["N", 0.3333, 0.1667, 0.062], ["N", 0.5, 0.5, 0.062], ["N", 0.6667, 0.8333, 0.062], ["N", 0.5, 0.0, 0.062], ["N", 0.6667, 0.3333, 0.062], ["N", 0.8333, 0.6667, 0.062], ["N", 0.8333, 0.1667, 0.062], ["Ga", 0.0, 0.5, 0.0995], ["Ga", 0.1667, 0.8333, 0.0995], ["Ga", 0.0, 0.0, 0.0995], ["Ga", 0.1667, 0.3333, 0.0995], ["Ga", 0.3333, 0.6667, 0.0995], ["Ga", 0.3333, 0.1667, 0.0995], ["Ga", 0.5, 0.5, 0.0995], ["Ga", 0.6667, 0.8333, 0.0995], ["Ga", 0.5, 0.0, 0.0995], ["Ga", 0.6667, 0.3333, 0.0995], ["Ga", 0.8333, 0.6667, 0.0995], ["Ga", 0.8333, 0.1667, 0.0995], ["N", 0.1667, 0.6667, 0.1117], ["N", 0.3333, 1.0, 0.1117], ["N", 0.1667, 0.1667, 0.1117], ["N", 0.3333, 0.5, 0.1117], ["N", 0.5, 0.8333, 0.1117], ["N", 0.5, 0.3333, 0.1117], ["N", 0.6667, 0.6667, 0.1117], ["N", 0.8333, 1.0, 0.1117], ["N", 0.6667, 0.1667, 0.1117], ["N", 0.8333, 0.5, 0.1117], ["N", 0.0, 0.8333, 0.1117], ["N", 1.0, 0.3333, 0.1117], ["Ga", 0.1667, 0.6667, 0.1492], ["Ga", 0.3333, 1.0, 0.1492], ["Ga", 0.1667, 0.1667, 0.1492], ["Ga", 0.3333, 0.5, 0.1492], ["Ga", 0.5, 0.8333, 0.1492], ["Ga", 0.5, 0.3333, 0.1492], ["Ga", 0.6667, 0.6667, 0.1492], ["Ga", 0.8333, 1.0, 0.1492], ["Ga", 0.6667, 0.1667, 0.1492], ["Ga", 0.8333, 0.5, 0.1492], ["Ga", 0.0, 0.8333, 0.1492], ["Ga", 1.0, 0.3333, 0.1492], ["N", 0.0, 0.5, 0.1615], ["N", 0.1667, 0.8333, 0.1615], ["N", 0.0, 0.0, 0.1615], ["N", 0.1667, 0.3333, 0.1615], ["N", 0.3333, 0.6667, 0.1615], ["N", 0.3333, 0.1667, 0.1615], ["N", 0.5, 0.5, 0.1615], ["N", 0.6667, 0.8333, 0.1615], ["N", 0.5, 0.0, 0.1615], ["N", 0.6667, 0.3333, 0.1615], ["N", 0.8333, 0.6667, 0.1615], ["N", 0.8333, 0.1667, 0.1615], ["Ga", 0.0, 0.5, 0.199], ["Ga", 0.1667, 0.8333, 0.199], ["Ga", 0.0, 0.0, 0.199], ["Ga", 0.1667, 0.3333, 0.199], ["Ga", 0.3333, 0.6667, 0.199], ["Ga", 0.3333, 0.1667, 0.199], ["Ga", 0.5, 0.5, 0.199], ["Ga", 0.6667, 0.8333, 0.199], ["Ga", 0.5, 0.0, 0.199], ["Ga", 0.6667, 0.3333, 0.199], ["Ga", 0.8333, 0.6667, 0.199], ["Ga", 0.8333, 0.1667, 0.199], ["N", 0.1667, 0.6667, 0.2112], ["N", 0.3333, 1.0, 0.2112], ["N", 0.1667, 0.1667, 0.2112], ["N", 0.3333, 0.5, 0.2112], ["N", 0.5, 0.8333, 0.2112], ["N", 0.5, 0.3333, 0.2112], ["N", 0.6667, 0.6667, 0.2112], ["N", 0.8333, 1.0, 0.2112], ["N", 0.6667, 0.1667, 0.2112], ["N", 0.8333, 0.5, 0.2112], ["N", 0.0, 0.8333, 0.2112], ["N", 1.0, 0.3333, 0.2112], ["H", 0.3333, 1.0, 0.2308], ["H", 0.1667, 0.1667, 0.2308], ["H", 0.3333, 0.5, 0.2308], ["H", 0.5, 0.8333, 0.2308], ["H", 0.6667, 0.6667, 0.2308], ["H", 0.6667, 0.1667, 0.2308], ["H", 0.8333, 0.5, 0.2308], ["H", 0.0, 0.8333, 0.2308], ["H", 1.0, 0.3333, 0.2308], ["O", 0.8925, 0.4174, 0.7287], ["O", 0.1724, 0.1956, 0.6786], ["O", 0.6068, 0.6217, 0.822], ["O", 0.939, 0.8522, 0.7498], ["Mg", 0.5135, 0.6375, 0.9474], ["O", 0.6092, 0.4032, 0.7124], ["Mg", 0.8517, 0.8448, 0.6057], ["N", 0.6799, 0.8322, 0.9611], ["O", 0.5522, 0.2489, 0.9172], ["Sr", 0.4287, 0.9539, 0.656], ["Mg", 0.7124, 0.7916, 0.8432], ["Sr", 0.8935, 0.6787, 0.6584], ["N", 0.5986, 0.1406, 0.8209], ["N", 0.0279, 0.0491, 0.6205], ["Mg", 0.7798, 0.8395, 0.7258], ["Mg", 0.7451, 0.2948, 0.7545], ["Mg", 0.9848, 0.8449, 0.8428], ["Sr", 0.9939, 0.4655, 0.8999], ["Mg", 0.3651, 0.1486, 0.9021], ["O", 0.3154, 0.6151, 0.5758], ["O", 0.4529, 0.4546, 0.9637], ["O", 0.675, 0.3842, 0.9655], ["Mg", 0.463, 0.732, 0.7623], ["Sr", 0.7472, 0.2762, 0.6441], ["N", 0.8874, 0.249, 0.7814], ["Mg", 0.8903, 0.4985, 0.6019], ["O", 0.6339, 1.0, 0.9188], ["Mg", 0.8651, 0.9873, 0.9483], ["O", 0.4916, 0.5927, 0.9104], ["O", 0.3388, 0.0847, 0.6302], ["Sr", 0.7566, 0.7903, 0.7872], ["N", 0.9884, 0.1552, 0.9744], ["Mg", 0.5132, 0.2424, 0.7949], ["Sr", 0.8538, 0.5969, 0.7482], ["O", 0.1454, 0.7956, 0.6601], ["O", 0.7573, 0.2592, 0.884], ["O", 0.0078, 0.5953, 0.786], ["Sr", 0.1415, 0.5671, 0.6532], ["O", 0.9894, 0.5199, 0.5706], ["O", 0.2838, 0.1578, 0.9354], ["O", 0.6594, 0.0294, 0.6301], ["Mg", 0.8475, 0.5285, 0.9493], ["Mg", 0.5303, 0.8914, 0.9512], ["O", 0.8915, 0.4706, 0.6716], ["O", 0.817, 0.0348, 0.7194], ["Mg", 0.4894, 0.3145, 0.9473], ["N", 0.3544, 0.6817, 0.9575], ["N", 0.6511, 0.7132, 0.6221], ["O", 0.3511, 0.5325, 0.7781], ["O", 0.5563, 0.0411, 0.5735], ["Mg", 0.6778, 0.3923, 0.8939], ["Sr", 0.1038, 0.593, 0.8287], ["Mg", 0.577, 0.1059, 0.8976], ["Sr", 0.357, 0.1115, 0.8425], ["O", 0.5806, 0.366, 0.8617], ["Sr", 0.7019, 0.8771, 0.6605], ["N", 0.4909, 0.0445, 0.9639], ["Mg", 0.4077, 0.4963, 0.8122], ["Mg", 0.4032, 0.9901, 0.7483], ["N", 0.9827, 0.3779, 0.6178], ["Sr", 0.7587, 0.7314, 0.902], ["O", 0.8961, 0.9391, 0.8241], ["O", 0.1903, 0.6982, 0.9043], ["Mg", 0.7012, 0.2828, 0.8483], ["Mg", 0.1128, 0.4665, 0.5864], ["Mg", 0.4586, 0.6004, 0.6412], ["Mg", 0.7652, 0.3827, 0.6996], ["Mg", 0.6371, 0.0291, 0.708], ["O", 0.5002, 0.8536, 0.6914], ["O", 0.3767, 0.7275, 0.636], ["Mg", 0.8377, 0.4168, 0.7983], ["Sr", 0.5145, 0.821, 0.5999], ["N", 0.8384, 0.9167, 0.5682], ["N", 0.2206, 0.5117, 0.6984], ["Sr", 0.335, 0.4139, 0.875], ["O", 0.5143, 0.4717, 0.5754], ["Mg", 0.1224, 0.1431, 0.9103], ["O", 0.2391, 0.4543, 0.8352], ["O", 0.6587, 0.8578, 0.8717], ["N", 0.0046, 0.4931, 0.9576], ["O", 0.849, 0.4623, 0.835], ["N", 0.2953, 0.7745, 0.7532], ["Mg", 0.7488, 0.0628, 0.7554], ["Mg", 0.1806, 0.6892, 0.9447], ["Mg", 0.1987, 0.1204, 0.6461], ["N", 0.1535, 0.3022, 0.577], ["O", 0.3883, 0.0008, 0.8861], ["Sr", 0.9885, 0.3011, 0.7029], ["Mg", 0.108, 0.1002, 0.5848], ["Sr", 0.1328, 0.513, 0.7591], ["Mg", 0.2967, 0.399, 0.6787], ["N", 0.1623, 0.8396, 0.8406], ["Sr", 0.7211, 0.2102, 0.9468], ["N", 0.626, 0.9136, 0.7834], ["O", 0.1053, 0.3159, 0.9056], ["Mg", 0.0967, 0.2767, 0.6219], ["O", 0.364, 0.2919, 0.8076], ["Sr", 0.0906, 0.0016, 0.7095], ["Sr", 0.2426, 0.7689, 0.7069], ["O", 0.1525, 0.8324, 0.9629], ["Sr", 0.832, 0.0758, 0.8853], ["O", 0.6429, 0.1816, 0.6856], ["N", 0.6767, 0.4087, 0.7758], ["Sr", 0.8091, 0.1256, 0.5944], ["Sr", 0.4747, 0.1967, 0.5941], ["Mg", 0.7073, 0.5335, 0.8403], ["N", 0.6048, 0.1146, 0.7392], ["Mg", 0.4862, 0.9717, 0.7971], ["O", 0.9344, 0.9847, 0.9148], ["Mg", 0.3473, 0.456, 0.5915], ["O", 0.8172, 0.7088, 0.8596], ["O", 0.9007, 0.686, 0.6083], ["O", 0.8186, 0.5426, 0.9139], ["Mg", 0.3032, 0.0093, 0.9524], ["Sr", 0.1419, 0.8473, 0.7822], ["O", 0.4909, 0.5635, 0.6766], ["N", 0.2095, 0.0054, 0.5669], ["Sr", 0.2, 0.4068, 0.9464], ["O", 0.2396, 0.1675, 0.8796], ["Mg", 0.7481, 0.0968, 0.8061], ["Mg", 0.2104, 0.8363, 0.8783], ["Sr", 0.4544, 0.7779, 0.8955], ["Mg", 0.5118, 0.189, 0.712], ["N", 0.5833, 0.6729, 0.7341], ["Mg", 0.671, 0.559, 0.604], ["O", 0.3173, 0.0286, 0.7165], ["O", 0.6899, 0.3906, 0.609], ["Sr", 0.1535, 0.8635, 0.6122], ["O", 0.3723, 0.0462, 0.7829], ["O", 0.2987, 0.413, 0.6296], ["Mg", 0.631, 0.5835, 0.7017], ["Sr", 0.477, 0.4338, 0.7548], ["Mg", 0.439, 0.66, 0.7041], ["Sr", 0.1169, 0.2435, 0.8081], ["O", 0.8161, 0.7657, 0.6932]]}, "structure_after_r2scan": {"lattice_angstrom": [[9.567, 5.524, 0.0], [-9.567, 5.524, 0.0], [0.0, 0.0, 52.214]], "sites_fractional": [["Ga", 0.0035, 0.5107, 0.5386], ["Ga", 0.1734, 0.8516, 0.5381], ["Ga", 0.9997, 0.9828, 0.5415], ["Ga", 0.1665, 0.3215, 0.5411], ["Ga", 0.3328, 0.6551, 0.5408], ["Ga", 0.3064, 0.1365, 0.5373], ["Ga", 0.4991, 0.4915, 0.5396], ["Ga", 0.6876, 0.8341, 0.5386], ["Ga", 0.5073, 0.9994, 0.5389], ["Ga", 0.6667, 0.336, 0.531], ["Ga", 0.8323, 0.6902, 0.5393], ["Ga", 0.8414, 0.1726, 0.5288], ["N", 0.1749, 0.676, 0.5273], ["N", 0.3465, 0.9975, 0.5232], ["N", 0.1559, 0.1582, 0.5244], ["N", 0.3326, 0.4912, 0.5263], ["N", 0.5084, 0.8285, 0.5286], ["N", 0.4891, 0.3181, 0.5268], ["N", 0.6581, 0.6563, 0.5245], ["N", 0.8386, 0.006, 0.5239], ["N", 0.6711, 0.1701, 0.5243], ["N", 0.8322, 0.5085, 0.527], ["N", 0.0021, 0.8278, 0.5234], ["N", 0.007, 0.3432, 0.5257], ["Ga", 0.1698, 0.6703, 0.4892], ["Ga", 0.3346, 0.9994, 0.4872], ["Ga", 0.1639, 0.1655, 0.4881], ["Ga", 0.3332, 0.4988, 0.4891], ["Ga", 0.5009, 0.8313, 0.4897], ["Ga", 0.4953, 0.3314, 0.488], ["Ga", 0.6654, 0.6648, 0.4878], ["Ga", 0.8346, 0.9982, 0.487], ["Ga", 0.6647, 0.165, 0.4863], ["Ga", 0.836, 0.5048, 0.4881], ["Ga", 0.0005, 0.8333, 0.4873], ["Ga", 0.0051, 0.3378, 0.4876], ["N", 0.0, 0.5, 0.4754], ["N", 0.1667, 0.8333, 0.4754], ["N", 0.0, 0.0, 0.4754], ["N", 0.1667, 0.3333, 0.4754], ["N", 0.3333, 0.6667, 0.4754], ["N", 0.3333, 0.1667, 0.4754], ["N", 0.5, 0.5, 0.4754], ["N", 0.6667, 0.8333, 0.4754], ["N", 0.5, 0.0, 0.4754], ["N", 0.6667, 0.3333, 0.4754], ["N", 0.8333, 0.6667, 0.4754], ["N", 0.8333, 0.1667, 0.4754], ["Ga", 0.0, 0.5, 0.4379], ["Ga", 0.1667, 0.8333, 0.4379], ["Ga", 0.0, 0.0, 0.4379], ["Ga", 0.1667, 0.3333, 0.4379], ["Ga", 0.3333, 0.6667, 0.4379], ["Ga", 0.3333, 0.1667, 0.4379], ["Ga", 0.5, 0.5, 0.4379], ["Ga", 0.6667, 0.8333, 0.4379], ["Ga", 0.5, 0.0, 0.4379], ["Ga", 0.6667, 0.3333, 0.4379], ["Ga", 0.8333, 0.6667, 0.4379], ["Ga", 0.8333, 0.1667, 0.4379], ["N", 0.1667, 0.6667, 0.4256], ["N", 0.3333, 1.0, 0.4256], ["N", 0.1667, 0.1667, 0.4256], ["N", 0.3333, 0.5, 0.4256], ["N", 0.5, 0.8333, 0.4256], ["N", 0.5, 0.3333, 0.4256], ["N", 0.6667, 0.6667, 0.4256], ["N", 0.8333, 1.0, 0.4256], ["N", 0.6667, 0.1667, 0.4256], ["N", 0.8333, 0.5, 0.4256], ["N", 0.0, 0.8333, 0.4256], ["N", 1.0, 0.3333, 0.4256], ["Ga", 0.1667, 0.6667, 0.3881], ["Ga", 0.3333, 1.0, 0.3881], ["Ga", 0.1667, 0.1667, 0.3881], ["Ga", 0.3333, 0.5, 0.3881], ["Ga", 0.5, 0.8333, 0.3881], ["Ga", 0.5, 0.3333, 0.3881], ["Ga", 0.6667, 0.6667, 0.3881], ["Ga", 0.8333, 1.0, 0.3881], ["Ga", 0.6667, 0.1667, 0.3881], ["Ga", 0.8333, 0.5, 0.3881], ["Ga", 0.0, 0.8333, 0.3881], ["Ga", 1.0, 0.3333, 0.3881], ["N", 0.0, 0.5, 0.3759], ["N", 0.1667, 0.8333, 0.3759], ["N", 0.0, 0.0, 0.3759], ["N", 0.1667, 0.3333, 0.3759], ["N", 0.3333, 0.6667, 0.3759], ["N", 0.3333, 0.1667, 0.3759], ["N", 0.5, 0.5, 0.3759], ["N", 0.6667, 0.8333, 0.3759], ["N", 0.5, 0.0, 0.3759], ["N", 0.6667, 0.3333, 0.3759], ["N", 0.8333, 0.6667, 0.3759], ["N", 0.8333, 0.1667, 0.3759], ["Ga", 0.0, 0.5, 0.3384], ["Ga", 0.1667, 0.8333, 0.3384], ["Ga", 0.0, 0.0, 0.3384], ["Ga", 0.1667, 0.3333, 0.3384], ["Ga", 0.3333, 0.6667, 0.3384], ["Ga", 0.3333, 0.1667, 0.3384], ["Ga", 0.5, 0.5, 0.3384], ["Ga", 0.6667, 0.8333, 0.3384], ["Ga", 0.5, 0.0, 0.3384], ["Ga", 0.6667, 0.3333, 0.3384], ["Ga", 0.8333, 0.6667, 0.3384], ["Ga", 0.8333, 0.1667, 0.3384], ["N", 0.1667, 0.6667, 0.3261], ["N", 0.3333, 1.0, 0.3261], ["N", 0.1667, 0.1667, 0.3261], ["N", 0.3333, 0.5, 0.3261], ["N", 0.5, 0.8333, 0.3261], ["N", 0.5, 0.3333, 0.3261], ["N", 0.6667, 0.6667, 0.3261], ["N", 0.8333, 1.0, 0.3261], ["N", 0.6667, 0.1667, 0.3261], ["N", 0.8333, 0.5, 0.3261], ["N", 0.0, 0.8333, 0.3261], ["N", 1.0, 0.3333, 0.3261], ["H", 0.3333, 1.0, 0.3066], ["H", 0.1667, 0.1667, 0.3066], ["H", 0.3333, 0.5, 0.3066], ["H", 0.5, 0.8333, 0.3066], ["H", 0.6667, 0.6667, 0.3066], ["H", 0.6667, 0.1667, 0.3066], ["H", 0.8333, 0.5, 0.3066], ["H", 0.0, 0.8333, 0.3066], ["H", 1.0, 0.3333, 0.3066], ["Ga", 0.0068, 0.5037, 0.9954], ["Ga", 0.1625, 0.8313, 0.9981], ["Ga", 0.9946, 0.0162, 0.9998], ["Ga", 0.1479, 0.3168, 0.002], ["Ga", 0.337, 0.675, 0.994], ["Ga", 0.3356, 0.1647, 0.0073], ["Ga", 0.4879, 0.4917, 0.9984], ["Ga", 0.6654, 0.8336, 0.9968], ["Ga", 0.5011, 0.0086, 0.9979], ["Ga", 0.6726, 0.3417, 0.9994], ["Ga", 0.8291, 0.67, 0.0062], ["Ga", 0.8505, 0.1649, 0.0007], ["N", 0.1686, 0.6696, 0.0106], ["N", 0.3286, 0.9953, 0.0131], ["N", 0.1695, 0.1648, 0.0141], ["N", 0.3222, 0.4948, 0.0102], ["N", 0.5, 0.8372, 0.0108], ["N", 0.5019, 0.3337, 0.0125], ["N", 0.6562, 0.6602, 0.0116], ["N", 0.8241, 0.991, 0.0146], ["N", 0.6783, 0.1747, 0.0105], ["N", 0.8399, 0.5071, 0.0121], ["N", 0.998, 0.8422, 0.0104], ["N", 0.9986, 0.3409, 0.0138], ["Ga", 0.1677, 0.6659, 0.0479], ["Ga", 0.3331, 0.9967, 0.0503], ["Ga", 0.1658, 0.1667, 0.0513], ["Ga", 0.3312, 0.5009, 0.0483], ["Ga", 0.4996, 0.8332, 0.048], ["Ga", 0.5024, 0.3358, 0.0503], ["Ga", 0.6633, 0.6669, 0.0496], ["Ga", 0.8308, 0.9982, 0.0505], ["Ga", 0.6686, 0.167, 0.0485], ["Ga", 0.8357, 0.4994, 0.0497], ["Ga", 0.0023, 0.8366, 0.0494], ["Ga", 0.9991, 0.3352, 0.0502], ["N", 0.0, 0.5, 0.062], ["N", 0.1667, 0.8333, 0.062], ["N", 0.0, 0.0, 0.062], ["N", 0.1667, 0.3333, 0.062], ["N", 0.3333, 0.6667, 0.062], ["N", 0.3333, 0.1667, 0.062], ["N", 0.5, 0.5, 0.062], ["N", 0.6667, 0.8333, 0.062], ["N", 0.5, 0.0, 0.062], ["N", 0.6667, 0.3333, 0.062], ["N", 0.8333, 0.6667, 0.062], ["N", 0.8333, 0.1667, 0.062], ["Ga", 0.0, 0.5, 0.0995], ["Ga", 0.1667, 0.8333, 0.0995], ["Ga", 0.0, 0.0, 0.0995], ["Ga", 0.1667, 0.3333, 0.0995], ["Ga", 0.3333, 0.6667, 0.0995], ["Ga", 0.3333, 0.1667, 0.0995], ["Ga", 0.5, 0.5, 0.0995], ["Ga", 0.6667, 0.8333, 0.0995], ["Ga", 0.5, 0.0, 0.0995], ["Ga", 0.6667, 0.3333, 0.0995], ["Ga", 0.8333, 0.6667, 0.0995], ["Ga", 0.8333, 0.1667, 0.0995], ["N", 0.1667, 0.6667, 0.1117], ["N", 0.3333, 1.0, 0.1117], ["N", 0.1667, 0.1667, 0.1117], ["N", 0.3333, 0.5, 0.1117], ["N", 0.5, 0.8333, 0.1117], ["N", 0.5, 0.3333, 0.1117], ["N", 0.6667, 0.6667, 0.1117], ["N", 0.8333, 1.0, 0.1117], ["N", 0.6667, 0.1667, 0.1117], ["N", 0.8333, 0.5, 0.1117], ["N", 0.0, 0.8333, 0.1117], ["N", 1.0, 0.3333, 0.1117], ["Ga", 0.1667, 0.6667, 0.1492], ["Ga", 0.3333, 1.0, 0.1492], ["Ga", 0.1667, 0.1667, 0.1492], ["Ga", 0.3333, 0.5, 0.1492], ["Ga", 0.5, 0.8333, 0.1492], ["Ga", 0.5, 0.3333, 0.1492], ["Ga", 0.6667, 0.6667, 0.1492], ["Ga", 0.8333, 1.0, 0.1492], ["Ga", 0.6667, 0.1667, 0.1492], ["Ga", 0.8333, 0.5, 0.1492], ["Ga", 0.0, 0.8333, 0.1492], ["Ga", 1.0, 0.3333, 0.1492], ["N", 0.0, 0.5, 0.1615], ["N", 0.1667, 0.8333, 0.1615], ["N", 0.0, 0.0, 0.1615], ["N", 0.1667, 0.3333, 0.1615], ["N", 0.3333, 0.6667, 0.1615], ["N", 0.3333, 0.1667, 0.1615], ["N", 0.5, 0.5, 0.1615], ["N", 0.6667, 0.8333, 0.1615], ["N", 0.5, 0.0, 0.1615], ["N", 0.6667, 0.3333, 0.1615], ["N", 0.8333, 0.6667, 0.1615], ["N", 0.8333, 0.1667, 0.1615], ["Ga", 0.0, 0.5, 0.199], ["Ga", 0.1667, 0.8333, 0.199], ["Ga", 0.0, 0.0, 0.199], ["Ga", 0.1667, 0.3333, 0.199], ["Ga", 0.3333, 0.6667, 0.199], ["Ga", 0.3333, 0.1667, 0.199], ["Ga", 0.5, 0.5, 0.199], ["Ga", 0.6667, 0.8333, 0.199], ["Ga", 0.5, 0.0, 0.199], ["Ga", 0.6667, 0.3333, 0.199], ["Ga", 0.8333, 0.6667, 0.199], ["Ga", 0.8333, 0.1667, 0.199], ["N", 0.1667, 0.6667, 0.2112], ["N", 0.3333, 1.0, 0.2112], ["N", 0.1667, 0.1667, 0.2112], ["N", 0.3333, 0.5, 0.2112], ["N", 0.5, 0.8333, 0.2112], ["N", 0.5, 0.3333, 0.2112], ["N", 0.6667, 0.6667, 0.2112], ["N", 0.8333, 1.0, 0.2112], ["N", 0.6667, 0.1667, 0.2112], ["N", 0.8333, 0.5, 0.2112], ["N", 0.0, 0.8333, 0.2112], ["N", 1.0, 0.3333, 0.2112], ["H", 0.3333, 1.0, 0.2308], ["H", 0.1667, 0.1667, 0.2308], ["H", 0.3333, 0.5, 0.2308], ["H", 0.5, 0.8333, 0.2308], ["H", 0.6667, 0.6667, 0.2308], ["H", 0.6667, 0.1667, 0.2308], ["H", 0.8333, 0.5, 0.2308], ["H", 0.0, 0.8333, 0.2308], ["H", 1.0, 0.3333, 0.2308], ["O", 0.8721, 0.4376, 0.7274], ["O", 0.1514, 0.202, 0.6688], ["O", 0.5969, 0.6325, 0.8236], ["O", 0.9223, 0.8706, 0.7475], ["Mg", 0.5133, 0.6395, 0.9465], ["O", 0.5883, 0.4171, 0.7113], ["Mg", 0.8542, 0.8366, 0.6042], ["N", 0.683, 0.8363, 0.961], ["O", 0.554, 0.2583, 0.917], ["Sr", 0.4269, 0.9747, 0.6525], ["Mg", 0.723, 0.8045, 0.843], ["Sr", 0.8836, 0.6909, 0.6571], ["N", 0.5781, 0.1451, 0.8222], ["N", 0.994, 0.0375, 0.6203], ["Mg", 0.7603, 0.8526, 0.7241], ["Mg", 0.726, 0.3106, 0.7531], ["Mg", 0.9873, 0.8399, 0.8411], ["Sr", 0.9974, 0.4747, 0.8933], ["Mg", 0.3657, 0.1633, 0.9021], ["O", 0.3209, 0.6129, 0.5755], ["O", 0.4544, 0.4599, 0.9639], ["O", 0.6795, 0.3914, 0.9653], ["Mg", 0.451, 0.7502, 0.7605], ["Sr", 0.744, 0.2829, 0.6436], ["N", 0.8675, 0.2693, 0.7788], ["Mg", 0.8907, 0.4931, 0.6023], ["O", 0.6303, 0.0045, 0.9179], ["Mg", 0.8703, 0.9919, 0.9479], ["O", 0.5019, 0.6004, 0.9094], ["O", 0.3, 0.0773, 0.6209], ["Sr", 0.7432, 0.8075, 0.7861], ["N", 0.9892, 0.1576, 0.9747], ["Mg", 0.5007, 0.2569, 0.7956], ["Sr", 0.8356, 0.6125, 0.7471], ["O", 0.1356, 0.8492, 0.659], ["O", 0.7533, 0.266, 0.8829], ["O", 0.9955, 0.6167, 0.7837], ["Sr", 0.1318, 0.5747, 0.6541], ["O", 0.0048, 0.5157, 0.573], ["O", 0.2857, 0.1656, 0.936], ["O", 0.656, 0.0363, 0.6298], ["Mg", 0.854, 0.5335, 0.9486], ["Mg", 0.5321, 0.8965, 0.9503], ["O", 0.882, 0.4836, 0.6711], ["O", 0.8005, 0.0471, 0.7158], ["Mg", 0.4917, 0.3224, 0.9471], ["N", 0.3567, 0.6866, 0.9576], ["N", 0.65, 0.7173, 0.6215], ["O", 0.3398, 0.5477, 0.7774], ["O", 0.538, 0.0329, 0.5729], ["Mg", 0.6817, 0.4013, 0.8937], ["Sr", 0.1089, 0.6077, 0.8242], ["Mg", 0.5731, 0.1111, 0.8964], ["Sr", 0.3439, 0.1058, 0.842], ["O", 0.5842, 0.385, 0.862], ["Sr", 0.7156, 0.8946, 0.6587], ["N", 0.4954, 0.0508, 0.9637], ["Mg", 0.4016, 0.5155, 0.8108], ["Mg", 0.3985, 0.0107, 0.7491], ["N", 0.9812, 0.368, 0.6214], ["Sr", 0.7684, 0.7407, 0.9012], ["O", 0.9033, 0.935, 0.8222], ["O", 0.1938, 0.7004, 0.9053], ["Mg", 0.6959, 0.2934, 0.8472], ["Mg", 0.1202, 0.4547, 0.5911], ["Mg", 0.4574, 0.6105, 0.6395], ["Mg", 0.7429, 0.396, 0.6981], ["Mg", 0.6178, 0.0422, 0.7051], ["O", 0.4737, 0.8651, 0.6891], ["O", 0.3384, 0.7526, 0.6297], ["Mg", 0.8315, 0.4363, 0.7961], ["Sr", 0.5134, 0.8297, 0.5983], ["N", 0.8305, 0.844, 0.5636], ["N", 0.2041, 0.5127, 0.6971], ["Sr", 0.3857, 0.4349, 0.8678], ["O", 0.5177, 0.4701, 0.5746], ["Mg", 0.1207, 0.1547, 0.9092], ["O", 0.2367, 0.4725, 0.8354], ["O", 0.6704, 0.8667, 0.8721], ["N", 0.0077, 0.4974, 0.9591], ["O", 0.8472, 0.4707, 0.8335], ["N", 0.2849, 0.7927, 0.7512], ["Mg", 0.7279, 0.0767, 0.7534], ["Mg", 0.181, 0.6917, 0.9444], ["Mg", 0.1497, 0.044, 0.6462], ["N", 0.1587, 0.2938, 0.5767], ["O", 0.3799, 0.0082, 0.8877], ["Sr", 0.9633, 0.3191, 0.7028], ["Mg", 0.1429, 0.109, 0.5919], ["Sr", 0.1221, 0.5324, 0.7562], ["Mg", 0.2864, 0.4045, 0.6773], ["N", 0.1665, 0.8394, 0.8422], ["Sr", 0.7273, 0.2203, 0.9444], ["N", 0.6121, 0.9308, 0.7825], ["O", 0.063, 0.3014, 0.9079], ["Mg", 0.1023, 0.2678, 0.6341], ["O", 0.3545, 0.3062, 0.8112], ["Sr", 0.0664, 0.0216, 0.7096], ["Sr", 0.2376, 0.8064, 0.7059], ["O", 0.1586, 0.8388, 0.9629], ["Sr", 0.8357, 0.0882, 0.8859], ["O", 0.6143, 0.1935, 0.6827], ["N", 0.6604, 0.4242, 0.7757], ["Sr", 0.8472, 0.1322, 0.5991], ["Sr", 0.4823, 0.2023, 0.5915], ["Mg", 0.7075, 0.5444, 0.8386], ["N", 0.5922, 0.133, 0.7362], ["Mg", 0.4656, 0.974, 0.7987], ["O", 0.9385, 0.9875, 0.9146], ["Mg", 0.3509, 0.4557, 0.5907], ["O", 0.8208, 0.7129, 0.859], ["O", 0.9058, 0.6809, 0.6086], ["O", 0.829, 0.5476, 0.9133], ["Mg", 0.3082, 0.0133, 0.9506], ["Sr", 0.127, 0.866, 0.7774], ["O", 0.4764, 0.5765, 0.6752], ["N", 0.1855, 0.9963, 0.5641], ["Sr", 0.1849, 0.4094, 0.9454], ["O", 0.2476, 0.1941, 0.88], ["Mg", 0.7293, 0.1208, 0.8033], ["Mg", 0.2098, 0.8377, 0.8796], ["Sr", 0.4595, 0.7802, 0.8933], ["Mg", 0.4907, 0.2024, 0.711], ["N", 0.565, 0.6879, 0.7322], ["Mg", 0.6692, 0.5598, 0.603], ["O", 0.2942, 0.0523, 0.7184], ["O", 0.6895, 0.3919, 0.6082], ["Sr", 0.1677, 0.8304, 0.6073], ["O", 0.3596, 0.0584, 0.7839], ["O", 0.2936, 0.438, 0.6278], ["Mg", 0.6156, 0.5995, 0.7004], ["Sr", 0.4646, 0.4507, 0.7525], ["Mg", 0.4194, 0.6717, 0.7026], ["Sr", 0.1139, 0.257, 0.81], ["O", 0.8025, 0.7777, 0.6918]]}, "definitions": "The barrier for holes is the channel's valence edge less the insulator's, and that for electrons is the insulator's conduction edge less the channel's. By our own rule, the glass's valence edge passes over one filled level for every 20 anions, which in oxides usually puts it 0.2 to 0.7 eV under the highest, and with nitrogen can put it further. Its conduction edge passes over up to as many empty levels that are spread over fewer than ten atoms.", "run_times": ["r²SCAN and HSE06 on the channel's crystal (4 atoms): 11 s on 16 vCPUs (Intel Xeon).", "melt, quench and vibrations of the glass with PET-MAD, 6 runs (121 atoms): 2,590 to 3,122 s each on 4 vCPUs (AMD EPYC).", "r²SCAN relaxation of the glass in the DFT code, 6 runs (121 atoms): 208 to 707 s each on 16 vCPUs (Intel Xeon).", "levels of the glass in the DFT code, once with HSE06 and twice with dielectric-dependent PBE0, 6 runs (121 atoms): 624 to 1,468 s each on 16 vCPUs (Intel Xeon).", "melt and quench of the insulator on the channel with PET-MAD, 10 runs (303 atoms): 765 to 2,216 s each on 16 vCPUs (AMD EPYC, Intel Xeon).", "r²SCAN relaxation of the stack in the DFT code, 10 runs (393 atoms): 577 to 1,870 s each on 16 vCPUs (Intel Xeon)."]}